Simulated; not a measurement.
{"material": "amorphous Si₀.₇Nb₀.₃O₂.₁₅ on monolayer MoS₂", "family": "amorphous insulators on monolayer channels", "design": {"channel": "MoS2", "host": "Si", "guest": "Nb", "share": 0.3, "nitrogen": 0}, "what": "one periodic stack of amorphous Si₀.₇Nb₀.₃O₂.₁₅ and monolayer MoS₂, with two interfaces", "formula": "Mo12Nb12H8O90S24Si28", "method": "A stack is periodic, with one perfect trigonal prismatic sheet of 12 formula units between the two faces of a film of the insulator. The film was melted and quenched alone by the learned potential PET-MAD, with every mass set to 25 u, and four hydrogens on each face, which extra anions balance (two H₂O in an oxide). Restraints kept it within 21 Å, the anions apart, and each hydrogen on an anion near its face. That potential, with D3's dispersion, laid the sheet on the film and set the stack's height. Then r²SCAN+rVV10 relaxed its atoms for up to about eight steps at Γ, and r²SCAN at one other k-point lined up the sheet and the film's middle by the potentials at their atoms. The insulator's edges are medians over 6 cells of the glass alone, which PET-MAD quenched and r²SCAN relaxed. They are from PBE0 with 1/ε∞ of exact exchange, in one snapshot of PET-MAD's zero-point and 300 K vibrations. The sheet is cut from the 2H crystal, as r²SCAN+rVV10 relaxes that. Its edges are the free sheet's in HSE06, each moved as spin–orbit coupling moves r²SCAN's. The code is our DFT code, but for the crystal, the spin–orbit shifts and the glass's ε∞, which are VASP's.", "check_against_measurements": {"summary": "This method failed its check, against 20 barriers for holes by photoemission on MoS₂ and WS₂ of one or more layers. A change of insulator was 1.31 eV off (root mean square), where 0.5 was allowed and predicting no change gives 1.28. The values were 1.0 eV off, and the worst, one each of TiO₂ and ZnO, 2.5 eV. Three changes of channel on silica were 0.95 eV off, against 0.57. Six conduction edges by internal photoemission were from 0.4 eV too low to 1.4 eV too high. These figures are from before hydrogen was tethered to the anions in the melt. The channel's gap, which the barrier for electrons subtracts, is unchecked, as are the density, the permittivity and the bonds.", "properties": {}}, "caveats": ["The barriers rest on the dipoles of the film's faces, which the potential and the assumed amount of hydrogen set, and the standard errors leave that out. The potential feels no long-range field, and nothing keeps a film unpolarised. So a stack's barriers are for the film's middle, between faces whose own can differ by 2 eV. An insulator that is grown on a sheet may meet it quite differently, and its screening of the sheet's gap isn't included.", "A stack has a gap if r²SCAN gives it over 0.3 eV at its one k-point. The others are averaged in, and the mean is unsound if they are the majority.", "By our own rule, a cell is partly crystallised if its cations' strongest Bragg peak is over half a perfect crystal's. Glassy ones have 0.15 to 0.4 of it, and some lie between.", "The hybrid's gaps of these glasses can miss those of real films by about 2 eV either way. Silica's is 9.9 eV against a measured 8.9 (Afanas'ev and Stesmans, 2000).", "The quick quench leaves defects in some films, such as molecules of water, or silicon with under four anions."], "against_photoemission": "This very pair wasn't compared. In the check's SiO₂ on monolayer MoS₂, the insulator's conduction edge over the channel's valence edge is 1.41 eV above one group's measured value. In the check's SiO₂ on multilayer MoS₂, the insulator's conduction edge over the channel's valence edge is 0.97 eV above one group's measured value. This design may miss by another amount.", "this_stack": {"electron_barrier_ev": 1.588, "hole_barrier_ev": 3.877, "r2scan_gap_at_one_k_point_ev": 1.998}, "mean_of_all_stacks": {"electron_barrier_ev": 1.332, "hole_barrier_ev": 4.138, "percent_with_a_gap": 87.5}, "partly_crystallised": false, "strongest_bragg_peak_of_the_cations": 0.171, "closest_pair_across_without_hydrogen": {"atoms": "S–O", "angstrom": 2.8}, "hydrogens_on_no_anion": 0, "oxygens_with_two_or_more_hydrogens": 2, "silicons_with_under_four_anions": 0, "quench_ps": 13.8, "structure_from_learned_potential": {"lattice_angstrom": [[11.0, 0.0, 0.0], [-5.5, 9.526, 0.0], [0.0, 0.0, 27.552]], "sites_fractional": [["Mo", 0.1513, 0.6721, 0.0566], ["S", 0.8193, 0.3386, 0.0003], ["S", 0.8201, 0.3406, 0.1135], ["Mo", 0.3189, 0.0059, 0.0569], ["S", 0.9852, 0.672, 0.9999], ["S", 0.9845, 0.6719, 0.1127], ["Mo", 0.1515, 0.1716, 0.0574], ["S", 0.819, 0.8391, 0.0007], ["S", 0.8189, 0.8373, 0.1133], ["Mo", 0.3176, 0.5052, 0.0568], ["S", 0.9856, 0.172, 0.0009], ["S", 0.986, 0.1747, 0.1135], ["Mo", 0.4856, 0.8387, 0.0573], ["S", 0.1514, 0.5051, 0.0002], ["S", 0.1518, 0.5065, 0.1134], ["Mo", 0.4856, 0.3391, 0.0572], ["S", 0.1521, 0.0055, 0.0007], ["S", 0.1515, 0.0043, 0.1135], ["Mo", 0.6516, 0.6715, 0.0568], ["S", 0.3175, 0.3373, 0.0011], ["S", 0.3187, 0.3396, 0.1135], ["Mo", 0.8199, 0.0055, 0.0577], ["S", 0.485, 0.6723, 0.0004], ["S", 0.4844, 0.6715, 0.1132], ["Mo", 0.6536, 0.1728, 0.0572], ["S", 0.3199, 0.8399, 0.0004], ["S", 0.3183, 0.8397, 0.1129], ["Mo", 0.8194, 0.5056, 0.0565], ["S", 0.486, 0.1733, 0.001], ["S", 0.486, 0.1726, 0.1135], ["Mo", 0.9853, 0.8376, 0.0567], ["S", 0.6519, 0.5051, 0.0004], ["S", 0.6531, 0.506, 0.1132], ["Mo", 0.9857, 0.3398, 0.0569], ["S", 0.6544, 0.0049, 0.0017], ["S", 0.6525, 0.006, 0.1139], ["O", 0.6253, 0.8143, 0.213], ["O", 0.8991, 0.065, 0.5419], ["Si", 0.5626, 0.4027, 0.6939], ["Si", 0.3434, 0.4344, 0.362], ["O", 0.979, 0.6113, 0.3588], ["Si", 0.3641, 0.8464, 0.2595], ["Si", 0.8668, 0.4141, 0.8047], ["Si", 0.9501, 0.3968, 0.4411], ["O", 0.7901, 0.3353, 0.8562], ["O", 0.7729, 0.9227, 0.2944], ["O", 0.6714, 0.7999, 0.486], ["Si", 0.0661, 0.6645, 0.5091], ["Si", 0.1998, 0.2658, 0.7994], ["O", 0.5726, 0.07, 0.9112], ["Si", 0.7936, 0.8482, 0.4448], ["O", 0.8323, 0.472, 0.2783], ["Nb", 0.8168, 0.6505, 0.7429], ["O", 0.5823, 0.0326, 0.719], ["O", 0.9981, 0.0174, 0.7056], ["Si", 0.5767, 0.8768, 0.4853], ["O", 0.9326, 0.268, 0.4748], ["O", 0.42, 0.5913, 0.3856], ["O", 0.7935, 0.2862, 0.7637], ["O", 0.4613, 0.2223, 0.8569], ["O", 0.5953, 0.2532, 0.3401], ["Si", 0.6181, 0.8139, 0.2716], ["O", 0.1121, 0.5504, 0.3042], ["Si", 0.3396, 0.1485, 0.7363], ["O", 0.1946, 0.2821, 0.5079], ["Si", 0.0696, 0.9062, 0.4759], ["O", 0.1843, 0.6596, 0.5427], ["O", 0.503, 0.5115, 0.6966], ["O", 0.1514, 0.9324, 0.6553], ["O", 0.5623, 0.3298, 0.6424], ["O", 0.2659, 0.1665, 0.7858], ["O", 0.6402, 0.3152, 0.557], ["O", 0.682, 0.0435, 0.4939], ["O", 0.9895, 0.5269, 0.4764], ["Si", 0.8968, 0.6938, 0.5936], ["O", 0.2637, 0.7101, 0.3815], ["O", 0.1692, 0.2528, 0.8585], ["O", 0.0713, 0.4507, 0.3981], ["Si", 0.3203, 0.6553, 0.5225], ["O", 0.1038, 0.3515, 0.5896], ["O", 0.0724, 0.9679, 0.5296], ["O", 0.2348, 0.5227, 0.8827], ["Si", 0.953, 0.1253, 0.7276], ["O", 0.2236, 0.8251, 0.2941], ["O", 0.2539, 0.7791, 0.6834], ["Si", 0.9775, 0.9903, 0.5686], ["O", 0.6542, 0.6479, 0.7744], ["O", 0.0362, 0.4857, 0.8082], ["O", 0.3377, 0.0026, 0.7398], ["O", 0.3411, 0.325, 0.5863], ["Nb", 0.1983, 0.6416, 0.8392], ["O", 0.874, 0.0198, 0.4455], ["O", 0.2962, 0.611, 0.4655], ["O", 0.4258, 0.2183, 0.416], ["O", 0.7445, 0.558, 0.603], ["O", 0.4431, 0.3754, 0.3428], ["Nb", 0.9938, 0.3626, 0.6409], ["Nb", 0.0577, 0.343, 0.2952], ["Si", 0.4472, 0.2355, 0.3585], ["O", 0.8888, 0.7483, 0.2793], ["O", 0.0718, 0.0921, 0.6133], ["O", 0.8772, 0.2967, 0.3238], ["Si", 0.119, 0.0563, 0.6645], ["Nb", 0.4, 0.8607, 0.7296], ["O", 0.9087, 0.8045, 0.4583], ["O", 0.0373, 0.1633, 0.3176], ["O", 0.4123, 0.7826, 0.8781], ["O", 0.0951, 0.5003, 0.6782], ["Nb", 0.9751, 0.9853, 0.2963], ["Si", 0.8516, 0.1044, 0.49], ["O", 0.5955, 0.6699, 0.2978], ["O", 0.733, 0.4908, 0.7052], ["O", 0.2635, 0.1765, 0.6898], ["O", 0.9529, 0.8922, 0.3525], ["O", 0.0367, 0.3101, 0.2331], ["O", 0.0134, 0.7492, 0.7255], ["O", 0.0742, 0.2357, 0.7635], ["O", 0.6071, 0.0618, 0.8103], ["O", 0.7478, 0.7434, 0.6968], ["O", 0.2503, 0.4249, 0.3162], ["O", 0.9991, 0.6803, 0.6337], ["O", 0.3372, 0.5392, 0.5517], ["Si", 0.5904, 0.6708, 0.7219], ["O", 0.95, 0.038, 0.2171], ["Si", 0.3733, 0.6891, 0.4153], ["O", 0.9489, 0.6696, 0.542], ["O", 0.7216, 0.5393, 0.3547], ["O", 0.715, 0.7752, 0.3949], ["O", 0.0499, 0.6593, 0.215], ["Nb", 0.9921, 0.6458, 0.2746], ["Si", 0.7036, 0.3951, 0.6079], ["O", 0.494, 0.8461, 0.2868], ["Si", 0.105, 0.7785, 0.6757], ["Nb", 0.4592, 0.2929, 0.5432], ["O", 0.829, 0.3691, 0.6236], ["O", 0.1397, 0.8073, 0.4767], ["Si", 0.7007, 0.1138, 0.76], ["Nb", 0.605, 0.1757, 0.8609], ["O", 0.3135, 0.7695, 0.7862], ["Si", 0.1122, 0.5882, 0.3631], ["O", 0.5008, 0.8421, 0.4318], ["O", 0.1498, 0.0429, 0.4415], ["O", 0.3498, 0.1322, 0.5124], ["O", 0.1241, 0.7196, 0.8712], ["Nb", 0.2871, 0.2304, 0.4563], ["Si", 0.2732, 0.9965, 0.2849], ["Nb", 0.7546, 0.7095, 0.337], ["O", 0.2545, 0.3289, 0.407], ["O", 0.3982, 0.0096, 0.2486], ["O", 0.8827, 0.8341, 0.593], ["Si", 0.292, 0.4214, 0.8651], ["O", 0.4683, 0.395, 0.4907], ["O", 0.1419, 0.0033, 0.2632], ["O", 0.459, 0.8091, 0.5273], ["O", 0.327, 0.095, 0.3318], ["O", 0.4264, 0.4514, 0.8972], ["O", 0.8081, 0.0527, 0.7579], ["O", 0.932, 0.2034, 0.6813], ["O", 0.499, 0.7498, 0.7215], ["O", 0.3175, 0.4344, 0.8046], ["O", 0.834, 0.5396, 0.7945], ["Nb", 0.7832, 0.3911, 0.3455], ["O", 0.8074, 0.3591, 0.4122], ["Si", 0.2386, 0.3712, 0.5587], ["O", 0.4972, 0.2824, 0.7352], ["O", 0.3156, 0.7362, 0.2159], ["H", 0.9702, 0.1371, 0.2164], ["H", 0.7176, 0.8481, 0.1996], ["H", 0.216, 0.6975, 0.2069], ["H", 0.0234, 0.0384, 0.1976], ["H", 0.4572, 0.881, 0.8878], ["H", 0.462, 0.3885, 0.8905], ["H", 0.4189, 0.733, 0.9061], ["H", 0.3844, 0.1978, 0.8339]]}, "structure_after_r2scan": {"lattice_angstrom": [[11.0, 0.0, 0.0], [-5.5, 9.526, 0.0], [0.0, 0.0, 27.552]], "sites_fractional": [["Mo", 0.086, 0.6423, 0.057], ["S", 0.7524, 0.3085, 0.0006], ["S", 0.7532, 0.3093, 0.1141], ["Mo", 0.2537, 0.9764, 0.0571], ["S", 0.9195, 0.6418, 0.0002], ["S", 0.9194, 0.642, 0.1137], ["Mo", 0.086, 0.1426, 0.0573], ["S", 0.753, 0.8094, 0.0007], ["S", 0.7544, 0.8079, 0.1135], ["Mo", 0.2525, 0.4756, 0.0572], ["S", 0.9188, 0.142, 0.0008], ["S", 0.92, 0.1441, 0.1139], ["Mo", 0.4195, 0.8084, 0.0582], ["S", 0.086, 0.4757, 0.0004], ["S", 0.0864, 0.4764, 0.114], ["Mo", 0.4195, 0.3089, 0.0572], ["S", 0.0868, 0.9762, 0.0005], ["S", 0.0867, 0.9755, 0.1137], ["Mo", 0.586, 0.6418, 0.0573], ["S", 0.2521, 0.3085, 0.0006], ["S", 0.2528, 0.3091, 0.114], ["Mo", 0.7532, 0.9756, 0.0581], ["S", 0.4196, 0.643, 0.0007], ["S", 0.4193, 0.6409, 0.1142], ["Mo", 0.5862, 0.1418, 0.0576], ["S", 0.2541, 0.8093, 0.0006], ["S", 0.2519, 0.8095, 0.1136], ["Mo", 0.753, 0.4756, 0.0572], ["S", 0.4205, 0.1427, 0.0005], ["S", 0.4196, 0.1425, 0.114], ["Mo", 0.9202, 0.8085, 0.0569], ["S", 0.5866, 0.4755, 0.0007], ["S", 0.5861, 0.4754, 0.114], ["Mo", 0.9197, 0.3096, 0.0572], ["S", 0.5863, 0.9733, 0.0022], ["S", 0.5861, 0.9756, 0.1149], ["O", 0.6299, 0.8171, 0.2142], ["O", 0.9184, 0.07, 0.5399], ["Si", 0.58, 0.4164, 0.6927], ["Si", 0.3619, 0.4377, 0.361], ["O", 0.9984, 0.6147, 0.3579], ["Si", 0.3832, 0.8551, 0.2607], ["Si", 0.8854, 0.4269, 0.8052], ["Si", 0.9703, 0.4029, 0.44], ["O", 0.8142, 0.3494, 0.857], ["O", 0.7873, 0.9223, 0.295], ["O", 0.6935, 0.8056, 0.4852], ["Si", 0.0875, 0.6709, 0.5083], ["Si", 0.2139, 0.2796, 0.7993], ["O", 0.5836, 0.0882, 0.9118], ["Si", 0.8153, 0.8533, 0.4438], ["O", 0.853, 0.479, 0.2775], ["Nb", 0.8303, 0.6617, 0.7443], ["O", 0.5984, 0.0461, 0.72], ["O", 0.013, 0.0273, 0.7058], ["Si", 0.5972, 0.8808, 0.484], ["O", 0.9521, 0.2734, 0.4732], ["O", 0.4385, 0.5946, 0.3847], ["O", 0.8102, 0.2988, 0.7641], ["O", 0.4909, 0.2518, 0.8543], ["O", 0.6145, 0.2577, 0.34], ["Si", 0.6311, 0.8163, 0.2724], ["O", 0.1336, 0.5563, 0.3029], ["Si", 0.3552, 0.1624, 0.7362], ["O", 0.2125, 0.2876, 0.5075], ["Si", 0.0927, 0.9145, 0.4759], ["O", 0.2051, 0.6651, 0.5419], ["O", 0.5197, 0.5247, 0.6942], ["O", 0.1673, 0.9425, 0.6553], ["O", 0.5806, 0.3413, 0.6414], ["O", 0.2831, 0.1833, 0.7854], ["O", 0.6615, 0.3227, 0.5569], ["O", 0.7018, 0.0477, 0.4922], ["O", 0.0117, 0.5338, 0.4751], ["Si", 0.9173, 0.7012, 0.5927], ["O", 0.2822, 0.7139, 0.381], ["O", 0.176, 0.2609, 0.8577], ["O", 0.0906, 0.4544, 0.3967], ["Si", 0.3408, 0.6601, 0.5217], ["O", 0.1199, 0.3577, 0.588], ["O", 0.0946, 0.9753, 0.5297], ["O", 0.2391, 0.5293, 0.8845], ["Si", 0.9686, 0.1366, 0.7271], ["O", 0.2404, 0.8304, 0.2951], ["O", 0.2694, 0.7897, 0.685], ["Si", 0.9968, 0.9973, 0.5677], ["O", 0.6619, 0.6508, 0.7738], ["O", 0.0554, 0.5009, 0.8064], ["O", 0.3527, 0.0161, 0.7403], ["O", 0.3561, 0.329, 0.587], ["Nb", 0.2128, 0.6537, 0.8406], ["O", 0.8935, 0.0248, 0.4436], ["O", 0.3159, 0.6151, 0.4648], ["O", 0.4515, 0.2309, 0.4173], ["O", 0.7639, 0.5672, 0.6017], ["O", 0.462, 0.3788, 0.3419], ["Nb", 0.0145, 0.3731, 0.6401], ["Nb", 0.0765, 0.3482, 0.2935], ["Si", 0.4677, 0.2411, 0.3594], ["O", 0.9046, 0.7523, 0.279], ["O", 0.0862, 0.0992, 0.613], ["O", 0.8969, 0.3035, 0.3226], ["Si", 0.1337, 0.0655, 0.6646], ["Nb", 0.4156, 0.8739, 0.7312], ["O", 0.9318, 0.8125, 0.4582], ["O", 0.0527, 0.1686, 0.3176], ["O", 0.4203, 0.792, 0.8824], ["O", 0.1216, 0.5094, 0.6769], ["Nb", 0.9919, 0.9912, 0.2962], ["Si", 0.8714, 0.1096, 0.4881], ["O", 0.6088, 0.6712, 0.2978], ["O", 0.7493, 0.5045, 0.7048], ["O", 0.2778, 0.1875, 0.6893], ["O", 0.9706, 0.8953, 0.3518], ["O", 0.0554, 0.3121, 0.2319], ["O", 0.0264, 0.7583, 0.725], ["O", 0.0917, 0.2502, 0.7617], ["O", 0.6251, 0.0745, 0.8116], ["O", 0.7632, 0.7571, 0.6984], ["O", 0.2686, 0.4278, 0.3153], ["O", 0.0198, 0.6902, 0.6332], ["O", 0.3573, 0.5443, 0.5512], ["Si", 0.6037, 0.6816, 0.7217], ["O", 0.9652, 0.0365, 0.2173], ["Si", 0.3923, 0.6925, 0.4144], ["O", 0.9703, 0.675, 0.5415], ["O", 0.7399, 0.543, 0.3534], ["O", 0.735, 0.7772, 0.3945], ["O", 0.0678, 0.6712, 0.2142], ["Nb", 0.012, 0.6536, 0.274], ["Si", 0.7232, 0.4045, 0.6076], ["O", 0.5086, 0.8494, 0.2893], ["Si", 0.1212, 0.789, 0.6762], ["Nb", 0.4787, 0.2992, 0.5447], ["O", 0.8494, 0.3822, 0.6249], ["O", 0.1622, 0.8149, 0.4766], ["Si", 0.7171, 0.1263, 0.7611], ["Nb", 0.6261, 0.194, 0.8613], ["O", 0.3314, 0.7848, 0.788], ["Si", 0.1317, 0.592, 0.3617], ["O", 0.5209, 0.8449, 0.4307], ["O", 0.1734, 0.0511, 0.4416], ["O", 0.3687, 0.139, 0.5139], ["O", 0.1324, 0.7282, 0.8706], ["Nb", 0.3091, 0.2395, 0.4564], ["Si", 0.2917, 0.0029, 0.2873], ["Nb", 0.7713, 0.713, 0.3354], ["O", 0.2735, 0.3326, 0.4062], ["O", 0.4192, 0.0192, 0.2519], ["O", 0.902, 0.8407, 0.5917], ["Si", 0.2973, 0.4286, 0.867], ["O", 0.4849, 0.4015, 0.4925], ["O", 0.1617, 0.011, 0.2651], ["O", 0.48, 0.8136, 0.5262], ["O", 0.3441, 0.0976, 0.3352], ["O", 0.4286, 0.4557, 0.9001], ["O", 0.825, 0.0653, 0.7582], ["O", 0.948, 0.2136, 0.6804], ["O", 0.5135, 0.7619, 0.7222], ["O", 0.329, 0.4481, 0.8066], ["O", 0.8482, 0.5499, 0.7948], ["Nb", 0.803, 0.3972, 0.3444], ["O", 0.8272, 0.3664, 0.4115], ["Si", 0.2562, 0.3763, 0.5583], ["O", 0.5128, 0.296, 0.7338], ["O", 0.3363, 0.7496, 0.2159], ["H", 0.9868, 0.1355, 0.2147], ["H", 0.709, 0.8262, 0.196], ["H", 0.2391, 0.714, 0.2051], ["H", 0.0292, 0.0283, 0.195], ["H", 0.467, 0.8916, 0.8908], ["H", 0.4722, 0.4006, 0.892], ["H", 0.4222, 0.7431, 0.9113], ["H", 0.4067, 0.2166, 0.8343]]}, "definitions": "The barrier for holes is the channel's valence edge less the insulator's, and that for electrons is the insulator's conduction edge less the channel's. By our own rule, the glass's valence edge passes over one filled level for every 20 anions, which in oxides usually puts it 0.2 to 0.7 eV under the highest, and with nitrogen can put it further. Its conduction edge passes over up to as many empty levels that are spread over fewer than ten atoms.", "run_times": ["r²SCAN and HSE06 on the channel in our DFT code, 2 runs (3 to 12 atoms): 8 to 30 s each on 16 vCPUs (AMD EPYC, Intel Xeon).", "melt, quench and vibrations of the glass with PET-MAD, 6 runs (107 atoms): 1,964 to 2,079 s each on 4 vCPUs (AMD EPYC).", "r²SCAN relaxation of the glass in our DFT code, 6 runs (107 atoms): 195 to 845 s each on 16 vCPUs (AMD EPYC).", "levels of the glass in our DFT code, once with HSE06 and twice with dielectric-dependent PBE0, 6 runs (107 atoms): 280 to 565 s each on 16 vCPUs (AMD EPYC, Intel Xeon).", "melt and quench of the film with PET-MAD, 16 runs (138 atoms): 1,981 to 4,602 s each on 4 vCPUs (AMD EPYC).", "relaxation of the sheet on the film with PET-MAD and D3, 16 runs (174 atoms): 492 to 724 s each on 4 vCPUs (AMD EPYC).", "r²SCAN+rVV10 relaxation of the stack in our DFT code, 16 runs (174 atoms): 58 to 160 s each on 16 vCPUs (AMD EPYC)."]}